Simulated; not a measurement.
{"formula": "Ca4MgAl2", "space_group": "R-3m", "property": "plasma frequency and Fermi velocity", "method": {"name": "r²SCAN", "program": "The DFT code and BoltzTraP2 26.3.1", "known_error": "In our tests on 28 metals, its plasma frequencies missed the measured ones by 13% in the median and were mostly too high, most of all in the magnets Fe and FeSn, at 1.7 and 2.6 times the measured."}, "notes": ["BoltzTraP2 interpolated the bands from 728 irreducible k-points. The sums over the Fermi surface are at 300 K, without spin–orbit coupling. The plasma frequency is Drude's, unscreened. All electrons are taken to have one mean free path λ, which isn't calculated. Correlations that make electrons heavier are left out."], "structure": {"cell": {"a": 5.33, "c": 25.974}, "sites": [["Ca", "6c", 0, 0, 0.1289], ["Ca", "6c", 0, 0, 0.3812], ["Mg", "3a", 0, 0, 0], ["Al", "6c", 0, 0, 0.2564]], "relaxed_in": "r²SCAN", "starting_structure": "a calculated one from the Alexandria database"}, "values": {"plasma_frequency_eV": 1.83, "rms_fermi_velocity_1e5_m_per_s": 2.14, "resistivity_times_mean_free_path_1e-16_ohm_m2": 38.0, "lowest_plasma_frequency_eV": 1.8, "highest_plasma_frequency_eV": 1.85, "resistivity_times_mean_free_path_along_best_axis_1e-16_ohm_m2": 37.1, "resistivity_times_mean_free_path_along_worst_axis_1e-16_ohm_m2": 39.9}, "ground_state": {"method": "r²SCAN", "program": "dft", "energy_above_hull_meV_per_atom": 66, "magnetic_order": "none"}, "notes_on_the_results": {"notes": ["The plasma frequency is 1.85 eV in the ab plane and 1.80 along c, with a root mean square of 1.83. On their own k-mesh, these sums have 0.86 states per eV and atom at the Fermi level.", "The resistivity times λ is 37.1 × 10⁻¹⁶ Ω m² in the ab plane and 39.9 along c, with a harmonic mean of 38.0."]}, "run_times": {"this_property": ["r²SCAN single point with band energies (7 atoms, 242 k-points, bands at 48 k-points): 13 s on 4 vCPUs (AMD EPYC).", "r²SCAN single point with band energies, 6 runs (7 atoms, 242 k-points): from 12 s (bands at 728 k-points) to 14 s (bands at 290 k-points) on 16 vCPUs (AMD EPYC), summing to 79 s.", "BoltzTraP2, band interpolation and Boltzmann transport, 4 runs (7 atoms, 6 bands): from 3 s (48 irreducible k-points) to 7 s (728 irreducible k-points) on 4 vCPUs (AMD EPYC), summing to 17 s.", "Together these used 23 vCPU-minutes."]}}